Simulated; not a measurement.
{"formula": "IrPt3B2", "space_group": "C2/m", "property": "orbital make-up of the electronic states", "method": {"name": "r²SCAN, with Löwdin's projections of the states", "program": "our DFT code", "known_error": "In our tests on 61 crystals, our DFT code and VASP agreed within 0.05 eV on a centre and 1 point on a share nine times in ten, but another choice of orbitals often changes a share by 10 to 60% of itself, and typically moves a centre by 0.1 eV, or by 0.3 for an early metal's d and 0.7 for a metal's p."}, "notes": ["Our DFT code projects the states on free atoms' orbitals, made orthogonal by Löwdin's method, and our own script averages over energy, so counts and shares are approximate.", "A shell's centre is the mean energy of the middle 80% of its filled states, over all its element's atoms, and its marks are the means around their 10% and 90% points. Its count includes its share of the bonds, so a formally empty shell has one too.", "Energies are from the Fermi level, and states are counted down to −12 eV, or −17 for B 2p. A shell may have gaps between its marks, so its centre is a mean and needn't be a level. Weight in a distant band can pull a mark far out, and the centre too.", "Densities of states are of both spins, and are converged to about 5%, except beside narrow peaks and in dips. Those at the Fermi level are averaged over about 0.1 eV, so beside a steep edge they take in its tail.", "The rest of the states lies in shells that aren't named, such as most elements' outer s, or in no orbital, as between the atoms. Most metals' empty p shells aren't projected on, so their neighbours' counts and shares take in part of that weight.", "These states are calculated without spin–orbit coupling, which would split Ir 5d and Pt 5d."], "caution": "The crystal's structure or ground state is in some doubt; see the notes after the results.", "values": {"filled_shells": {"Ir 5d": {"electrons_per_atom": 7.9, "centre_eV": -3.85, "lower_mark_eV": -7.4, "upper_mark_eV": -1.3}, "Pt 5d": {"electrons_per_atom": 8.9, "centre_eV": -3.89, "lower_mark_eV": -6.9, "upper_mark_eV": -1.6}, "B 2p": {"electrons_per_atom": 2.5, "centre_eV": -5.66, "lower_mark_eV": -7.8, "upper_mark_eV": -2.2}}, "states_at_the_fermi_level_per_eV_per_atom": 0.32, "mean_states_per_eV_per_atom_in_ranges_from_the_fermi_level": {"−1.5 to 0 eV": 0.42, "−0.3 to 0 eV": 0.31, "0 to 0.3 eV": 0.38, "0 to 1.5 eV": 0.25}, "shares_at_the_fermi_level_percent": {"Pt 5d": 45, "Ir 5d": 22, "B 2p": 9, "the rest": 24}, "states_at_the_fermi_level_per_eV_per_atom_of_its_element": {"Ir 5d": 0.42, "Pt 5d": 0.29, "B 2p": 0.087}}, "structure": {"cell": {"a": 12.35, "b": 3.447, "c": 7.913, "beta": 113.1}, "sites": [["Ir", "4i", 0.07, 0, 0.1859], ["Pt", "4i", 0.1798, 0, 0.5535], ["Pt", "4i", 0.2978, 0, 0.9206], ["Pt", "4i", 0.4379, 0, 0.3027], ["B", "4i", 0.1109, 0, 0.9253], ["B", "4i", 0.3731, 0, 0.6441]], "relaxed_in": "r²SCAN", "starting_structure": "a calculated one from the Alexandria database"}, "ground_state": {"method": "r²SCAN", "program": "our DFT code", "energy_above_hull_meV_per_atom": 43, "magnetic_order": "none"}, "notes_on_the_results": {"notes": ["Within 1.5 eV of the Fermi level the density of states, per eV and atom and averaged over about 0.1 eV, is highest (0.97) at the lower end of that range. Within 1.5 eV of the Fermi level it is lowest (0.17) at +1.20 eV.", "The remaining notes are on the crystal's structure and ground state.", "Started from a learned potential's guess instead, DFT relaxes the crystal into another form, with space group C2/m and 13.02 Å³ per atom, which is 21 meV per atom lower, and which the energy above the hull doesn't count."]}, "run_times": {"this_property": ["Our DFT code, r²SCAN single point with density of states (12 atoms, 605 k-points, 3,600-point k-mesh for the density of states): 80 s on 16 vCPUs (AMD EPYC)."]}}